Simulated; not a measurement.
{"material": "amorphous SiO₂/largely crystalline HfO₂ with an oxide layer of 75% Ca and 25% W", "family": "dipole layers between amorphous silica and largely crystalline hafnia", "design": {"dopant": "W", "codopant": "Ca", "share": 75}, "added_cations_1e14_per_cm2": {"Ca": 5.44, "W": 1.81}, "method": "Learned potentials made this structure. NEP89 quenched the two films, and PET-MAD relaxed them, and then, with every mass set to 25 u, melted the middle of the stack at 5000 K, held it at 3200 K for 4.5 ps, cooled it to 1400 K in 9 ps and then to 100 K, and relaxed it. r²SCAN at 500 eV (PAW, Γ point, dipole correction) then relaxed it for up to 12 steps, towards 0.12 eV/Å. Atoms tagged 0 stayed where the potentials put them, and those tagged 2 moved as one body. The undoped stacks' and crystalline oxides' values were calculated beforehand in the DFT code, with the same PAW files. A threshold shift is the vacuum step of a blank, which is the same stack with a layer of HfO₂, less this stack's.", "check_against_measurements": "This method missed its check: for six elements, differences between mean shifts were 0.32 V off, where 0.25 was allowed and predicting no change gives 0.44. That supports a large change's direction, and not its size. The other quantities are unchecked. No measured shift was compared for Ca. No measured shift was compared for W.", "limits": "There is no silicon channel, gate metal or fixed charge, and the layer was put at the interface by hand. The potentials have no explicit long-range electrostatics. PET-MAD's energies favour large dipoles more than r²SCAN's do, so it probably exaggerates differences between layers. The slab's free faces can set its gap. The melt's height is fixed by an assumed volume for each oxide, which the added thickness mostly repeats.", "note": "This is one small glass. Its step scatters from glass to glass by 0.6 to 1.2 V, depending on the layer, so only the mean of many is a prediction. A state's shares are as the DFT code divides it among the atoms, and another division would give other shares.", "zero_of_the_shifts": "The blank only adds HfO₂ to HfO₂, which should shift nothing, yet its vacuum step lies 0.26 ± 0.05 V from that of the stack with no layer, for an unknown cause. So the zero of these shifts is unsure by about that much, and those from the blank were mostly more negative than the measured ones.", "threshold_shift_of_all_cells_V": {"mean": -0.67, "standard_error": 0.084, "cells": 128, "mean_from_the_stack_with_no_layer": -0.406}, "r2SCAN": {"vacuum_step_hafnia_less_silica_eV": -1.099, "slab_gap_eV": 3.266, "highest_filled_state_shares": {"Si": 0.05, "O": 0.94, "Hf": 0.0, "W": 0.0, "Ca": 0.01}, "lowest_empty_state_shares": {"Si": 0.0, "O": 0.4, "Hf": 0.05, "W": 0.53, "Ca": 0.02}, "threshold_shift_V": -0.167, "largest_force_left_eV_per_angstrom": 0.071, "dopants": {"Ca": {"effective_coordination_number": 4.81, "oxygen_bond_angstrom": 2.377, "share_of_its_oxygens_on_Si": 0.41, "share_of_its_oxygens_on_Hf": 0.62}, "W": {"effective_coordination_number": 4.21, "oxygen_bond_angstrom": 1.814, "share_of_its_oxygens_on_Si": 0.0, "share_of_its_oxygens_on_Hf": 0.67}}, "Si_O_Si_bridges": 43, "oxygens_on_one_Si": 11, "O_O_bonds": 0}, "structure_from_the_learned_potentials": {"cell_angstrom": [10.5, 10.5, 29.0], "elements": "Si O Si O O O O O O Si O O Si O O O Si O O O Si O O O Si O O O O O Si O Si Si Si Si Si Si O O O O O Si Si O O O Si O O Si O Si Si O O Si O Si O O O O Si O O O O O Si O O O O Hf O O O O Hf O O Hf O Hf Hf O O O O O Hf O Hf O Hf O Hf Hf Hf O Hf O Hf O Hf O Hf O O Hf O O Hf O Hf O O O O O O Hf Hf Hf Hf O O O O Hf O O O O O O O O O Hf O O W W O O Ca O Ca Ca O Ca O O Ca O O O O O Ca O", "tags": "11010110011110111000000011111010111100011100100100101001100110111001000112222112122212121111211211121212221122211211221112111221122222221111221211111111111111111111", "positions_angstrom": [[8.883, 1.558, 11.374], [2.984, 1.259, 12.131], [9.562, 9.841, 6.394], [1.328, 9.965, 9.612], [8.583, 8.67, 5.786], [7.95, 1.732, 10.062], [9.724, 2.933, 11.402], [3.155, 3.699, 7.95], [9.185, 4.072, 5.69], [5.773, 0.751, 16.758], [3.8, 0.23, 9.805], [8.178, 1.142, 12.738], [8.016, 8.162, 9.487], [2.905, 9.26, 7.682], [3.179, 8.187, 10.054], [4.004, 3.7, 11.723], [2.843, 9.529, 9.262], [1.441, 1.63, 7.385], [7.373, 2.01, 5.869], [2.531, 6.176, 7.399], [7.741, 3.559, 6.32], [5.068, 5.57, 7.679], [2.299, 7.861, 5.459], [6.284, 1.317, 8.141], [4.233, 0.554, 11.344], [1.244, 3.139, 9.698], [9.336, 9.058, 9.209], [5.908, 3.427, 9.814], [3.3, 2.935, 14.166], [8.574, 0.166, 7.411], [5.947, 8.575, 11.685], [7.752, 3.458, 7.976], [3.615, 6.867, 10.882], [6.978, 2.499, 9.031], [5.536, 3.222, 11.381], [2.923, 2.846, 12.62], [7.122, 0.737, 6.884], [2.515, 6.272, 5.782], [0.587, 4.054, 7.405], [5.252, 7.144, 11.329], [6.087, 7.315, 17.965], [3.553, 5.654, 9.785], [2.121, 0.061, 5.481], [1.067, 1.28, 5.816], [9.78, 6.668, 11.383], [4.037, 5.784, 5.305], [10.129, 0.573, 5.482], [9.894, 0.223, 11.145], [3.575, 5.255, 8.234], [0.416, 9.106, 6.906], [5.475, 1.575, 11.55], [7.108, 8.424, 6.485], [0.147, 5.366, 10.92], [5.492, 5.781, 6.119], [1.964, 9.177, 6.356], [7.008, 8.962, 10.504], [4.767, 9.654, 11.957], [1.657, 3.068, 8.121], [7.347, 8.009, 8.045], [0.54, 3.782, 11.031], [8.552, 6.84, 10.274], [6.373, 9.893, 6.326], [1.504, 3.531, 12.305], [0.072, 8.184, 11.26], [10.47, 9.485, 10.252], [0.985, 2.749, 5.107], [1.237, 5.369, 5.234], [6.469, 3.88, 12.466], [6.233, 7.219, 5.853], [6.572, 4.59, 5.793], [0.334, 4.105, 5.804], [6.852, 8.583, 13.043], [0.415, 0.551, 15.727], [2.366, 8.113, 22.072], [0.603, 3.179, 23.888], [4.115, 6.999, 22.359], [5.86, 5.593, 21.873], [4.198, 1.618, 20.23], [4.163, 6.575, 20.216], [7.619, 0.372, 23.824], [5.896, 0.585, 19.616], [4.111, 3.183, 23.886], [0.609, 0.37, 23.83], [4.108, 1.748, 22.361], [7.514, 6.92, 20.271], [0.615, 6.996, 22.366], [1.132, 2.802, 18.382], [7.606, 3.182, 23.883], [4.298, 9.384, 20.038], [0.492, 6.521, 20.255], [2.349, 6.966, 17.9], [5.643, 0.18, 15.142], [9.357, 4.332, 23.461], [0.788, 9.651, 19.907], [7.983, 8.267, 17.874], [2.353, 0.336, 21.876], [9.704, 0.358, 19.721], [0.572, 7.126, 15.63], [8.216, 3.174, 17.772], [2.357, 4.331, 23.461], [5.679, 7.915, 19.793], [5.858, 2.864, 22.066], [3.826, 3.764, 16.019], [4.107, 5.623, 23.827], [0.605, 1.746, 22.359], [4.121, 8.431, 23.887], [9.1, 5.622, 19.685], [4.844, 4.797, 17.552], [5.86, 4.333, 23.455], [7.614, 8.432, 23.885], [5.865, 8.116, 22.064], [6.186, 5.802, 16.403], [9.689, 1.646, 17.999], [9.358, 5.592, 21.88], [2.277, 5.969, 19.693], [7.16, 9.983, 16.808], [9.368, 9.584, 23.457], [9.368, 8.114, 22.072], [6.634, 1.752, 17.901], [5.4, 7.248, 15.12], [2.368, 4.104, 19.312], [0.619, 8.429, 23.893], [8.356, 1.87, 15.845], [6.564, 8.844, 15.035], [2.584, 0.022, 19.822], [7.61, 1.748, 22.355], [5.868, 9.581, 23.456], [9.988, 4.108, 18.55], [5.521, 4.485, 15.037], [5.862, 0.339, 21.873], [7.606, 5.624, 23.833], [7.614, 6.999, 22.36], [4.111, 0.372, 23.829], [2.356, 2.86, 22.076], [9.363, 0.339, 21.869], [2.351, 5.588, 21.877], [9.484, 9.717, 17.836], [2.846, 8.786, 15.689], [7.096, 9.379, 19.475], [9.235, 6.813, 18.167], [0.609, 5.621, 23.838], [2.366, 9.582, 23.461], [0.602, 1.731, 20.237], [9.357, 2.866, 22.067], [9.272, 0.344, 16.274], [2.255, 7.183, 16.105], [7.895, 4.607, 16.392], [9.302, 6.704, 12.903], [5.304, 4.256, 19.779], [7.726, 1.402, 20.235], [9.286, 5.998, 15.031], [4.712, 5.704, 13.34], [7.781, 7.426, 15.984], [9.019, 9.332, 12.828], [2.121, 0.995, 18.18], [7.488, 4.331, 19.233], [6.724, 2.344, 14.088], [1.978, 3.226, 16.662], [4.856, 10.48, 17.86], [2.946, 6.526, 12.251], [4.712, 2.034, 16.345], [8.749, 9.697, 14.941], [2.788, 0.634, 16.063], [3.059, 5.772, 15.336]]}, "structure_after_r2SCAN": {"cell_angstrom": [10.5, 10.5, 29.0], "elements": "Si O Si O O O O O O Si O O Si O O O Si O O O Si O O O Si O O O O O Si O Si Si Si Si Si Si O O O O O Si Si O O O Si O O Si O Si Si O O Si O Si O O O O Si O O O O O Si O O O O Hf O O O O Hf O O Hf O Hf Hf O O O O O Hf O Hf O Hf O Hf Hf Hf O Hf O Hf O Hf O Hf O O Hf O O Hf O Hf O O O O O O Hf Hf Hf Hf O O O O Hf O O O O O O O O O Hf O O W W O O Ca O Ca Ca O Ca O O Ca O O O O O Ca O", "tags": "11010110011110111000000011111010111100011100100100101001100110111001000112222112122212121111211211121212221122211211221112111221122222221111221211111111111111111111", "positions_angstrom": [[8.894, 1.454, 11.383], [3.021, 1.091, 12.068], [9.562, 9.841, 6.394], [1.362, 9.873, 9.664], [8.583, 8.67, 5.786], [8.009, 1.683, 10.041], [9.751, 2.823, 11.473], [3.155, 3.699, 7.95], [9.185, 4.072, 5.69], [5.771, 0.281, 16.813], [3.873, 0.101, 9.775], [8.172, 0.99, 12.727], [8.058, 8.076, 9.473], [2.905, 9.26, 7.682], [3.194, 8.075, 10.039], [4.082, 3.54, 11.833], [2.864, 9.434, 9.272], [1.441, 1.63, 7.385], [7.373, 2.01, 5.869], [2.531, 6.176, 7.399], [7.741, 3.559, 6.32], [5.068, 5.57, 7.679], [2.299, 7.861, 5.459], [6.284, 1.317, 8.141], [4.294, 0.406, 11.314], [1.233, 3.061, 9.688], [9.36, 9.0, 9.202], [5.962, 3.37, 9.887], [3.22, 2.636, 14.186], [8.574, 0.166, 7.411], [5.964, 8.394, 11.704], [7.752, 3.458, 7.976], [3.617, 6.764, 10.9], [7.011, 2.474, 9.043], [5.615, 3.076, 11.448], [2.942, 2.642, 12.624], [7.122, 0.737, 6.884], [2.515, 6.272, 5.782], [0.587, 4.054, 7.405], [5.254, 6.994, 11.299], [6.121, 6.669, 18.043], [3.531, 5.559, 9.801], [2.121, 0.061, 5.481], [1.067, 1.28, 5.816], [9.786, 6.551, 11.339], [4.037, 5.784, 5.305], [10.129, 0.573, 5.482], [9.905, 0.128, 11.156], [3.575, 5.255, 8.234], [0.416, 9.106, 6.906], [5.526, 1.426, 11.525], [7.108, 8.424, 6.485], [0.177, 5.249, 10.923], [5.492, 5.781, 6.119], [1.964, 9.177, 6.356], [7.084, 8.809, 10.577], [4.811, 9.508, 11.943], [1.657, 3.068, 8.121], [7.347, 8.009, 8.045], [0.558, 3.668, 11.043], [8.611, 6.715, 10.174], [6.373, 9.893, 6.326], [1.562, 3.39, 12.278], [0.06, 8.074, 11.254], [10.487, 9.395, 10.268], [0.985, 2.749, 5.107], [1.237, 5.369, 5.234], [6.576, 3.66, 12.548], [6.233, 7.219, 5.853], [6.572, 4.59, 5.793], [0.334, 4.105, 5.804], [6.811, 8.328, 13.083], [0.392, 0.008, 15.783], [2.353, 7.329, 22.166], [0.59, 2.396, 23.982], [4.102, 6.216, 22.453], [5.848, 4.809, 21.967], [4.173, 0.858, 20.327], [4.167, 5.854, 20.3], [7.606, -0.411, 23.918], [5.878, -0.106, 19.661], [4.098, 2.4, 23.98], [0.596, -0.413, 23.924], [4.096, 0.965, 22.455], [7.482, 6.173, 20.387], [0.602, 6.213, 22.46], [1.126, 2.149, 18.474], [7.594, 2.399, 23.977], [4.29, 8.67, 20.021], [0.497, 5.783, 20.36], [2.252, 6.297, 18.046], [5.709, -0.264, 15.202], [9.344, 3.548, 23.555], [0.757, 8.968, 19.977], [7.987, 7.675, 17.911], [2.34, -0.448, 21.97], [9.678, -0.307, 19.793], [0.468, 6.56, 15.758], [8.245, 2.623, 17.761], [2.344, 3.548, 23.555], [5.691, 7.201, 19.887], [5.846, 2.08, 22.16], [3.777, 3.263, 16.08], [4.094, 4.84, 23.921], [0.592, 0.962, 22.453], [4.108, 7.648, 23.981], [9.108, 4.98, 19.764], [4.831, 4.258, 17.584], [5.847, 3.55, 23.549], [7.602, 7.648, 23.979], [5.852, 7.332, 22.158], [6.172, 5.278, 16.422], [9.646, 1.026, 18.071], [9.345, 4.808, 21.974], [2.285, 5.245, 19.807], [7.188, 9.46, 16.892], [9.355, 8.801, 23.55], [9.356, 7.33, 22.166], [6.612, 1.234, 17.985], [5.417, 6.801, 15.166], [2.409, 3.39, 19.395], [0.607, 7.645, 23.987], [8.352, 1.332, 15.91], [6.599, 8.395, 15.095], [2.561, -0.691, 19.898], [7.597, 0.964, 22.449], [5.855, 8.798, 23.55], [10.006, 3.502, 18.565], [5.43, 4.028, 15.043], [5.849, -0.444, 21.967], [7.593, 4.841, 23.927], [7.602, 6.215, 22.454], [4.099, -0.411, 23.923], [2.343, 2.076, 22.17], [9.35, -0.445, 21.963], [2.338, 4.804, 21.971], [9.5, 9.11, 17.866], [2.74, 8.258, 15.937], [7.078, 8.68, 19.54], [9.22, 6.248, 18.315], [0.596, 4.837, 23.932], [2.353, 8.798, 23.555], [0.567, 1.051, 20.318], [9.344, 2.083, 22.161], [9.259, -0.209, 16.349], [2.141, 6.643, 16.275], [7.86, 4.067, 16.369], [9.248, 6.562, 12.837], [5.34, 3.574, 19.798], [7.708, 0.654, 20.322], [9.21, 5.588, 14.862], [4.58, 5.445, 13.44], [7.784, 6.901, 16.02], [8.941, 9.194, 12.799], [2.08, 0.332, 18.286], [7.511, 3.684, 19.265], [6.73, 2.072, 14.177], [1.985, 2.551, 16.748], [4.858, 9.944, 17.872], [2.943, 6.432, 12.269], [4.69, 1.543, 16.386], [8.727, 9.19, 14.962], [2.77, 0.101, 16.197], [3.003, 5.306, 15.443]]}, "run_times": ["melt and quench of 2 cells with the learned potential PET-MAD, 64 runs (164 atoms): 2,000 to 4,723 s each on 4 vCPUs (AMD EPYC, Intel Xeon).", "r²SCAN relaxation, 128 runs (164 atoms): 108 to 701 s each on 16 vCPUs (AMD EPYC, Intel Xeon).", "HSE06 single point, 4 runs (164 atoms): 412 to 460 s each on 16 vCPUs (AMD EPYC)."]}